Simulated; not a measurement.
{"material": "amorphous Ge₃₈Ga₂₉Se₃₃", "nominal_atomic_percent": {"Ga": 29.0, "Ge": 38.0, "Se": 33.0}, "how_its_cells_were_made": "A learned potential (a NEP) cooled 6 melts of about 100 atoms (starting temperature 1200 K) at 0.7 K/ps, under 0.3 GPa, and another, PET-MAD, annealed them. VASP, in r²SCAN+rVV10 without spin, then relaxed each glass's atoms and volume at 0 K. The melts were cooled under a load, which was chosen to bring six trial glasses near their measured densities. So fast a quench leaves more disorder than a real glass has, and the composition may really crystallise or unmix.", "cell": "Number 5 of 6. One cell's values scatter about the glass's.", "atoms_in_the_cell": {"Ga": 28, "Ge": 37, "Se": 32}, "structure": {"method": "A learned potential's quench, last relaxed in r²SCAN+rVV10 by our DFT code.", "cubic_cell_side_angstrom": 13.25, "positions_angstrom": {"Ga": [[3.31, 0.02, 5.82], [0.42, 0.17, 8.02], [3.46, 3.91, 5.77], [11.29, 7.09, 3.53], [1.25, 11.35, 0.36], [0.4, 5.75, 8.34], [5.24, 1.11, 1.38], [0.81, 9.41, 9.61], [9.72, 5.73, 9.06], [6.12, 3.81, 9.06], [8.11, 0.83, 2.96], [4.03, 6.91, 9.4], [11.43, 12.78, 1.78], [2.9, 8.69, 2.7], [4.49, 4.52, 12.13], [11.57, 11.72, 10.99], [3.39, 9.71, 7.06], [9.71, 7.81, 12.46], [12.64, 3.64, 5.47], [11.92, 4.32, 11.66], [3.99, 12.45, 9.64], [0.75, 11.44, 4.05], [7.05, 0.69, 11.01], [11.08, 3.54, 1.8], [5.75, 6.94, 5.82], [7.43, 4.33, 3.61], [5.93, 7.39, 1.76], [1.01, 1.22, 12.07]], "Ge": [[7.92, 7.76, 6.44], [8.22, 0.06, 5.34], [0.03, 10.95, 7.8], [10.69, 12.87, 5.46], [6.56, 9.5, 2.81], [8.98, 2.24, 10.8], [9.94, 11.97, 9.07], [3.2, 0.24, 11.7], [7.13, 10.44, 0.63], [7.72, 10.98, 8.62], [6.04, 7.86, 10.54], [4.79, 11.26, 5.86], [0.13, 6.37, 2.41], [3.28, 1.33, 2.91], [1.18, 7.01, 0.17], [3.36, 5.04, 3.65], [1.42, 0.5, 4.35], [2.37, 4.79, 0.07], [10.12, 1.24, 8.61], [10.23, 9.36, 3.22], [7.73, 8.54, 8.8], [5.45, 9.92, 11.99], [8.16, 1.69, 7.15], [9.24, 5.74, 6.69], [8.07, 4.48, 10.31], [8.19, 9.49, 4.67], [7.91, 3.83, 5.95], [7.26, 11.26, 6.15], [11.42, 5.85, 5.63], [0.01, 3.94, 2.98], [2.25, 3.47, 2.13], [9.51, 9.79, 0.75], [6.6, 5.76, 11.75], [11.58, 11.34, 3.75], [11.94, 1.43, 6.72], [6.22, 11.72, 10.39], [5.61, 5.93, 3.59]], "Se": [[1.9, 6.95, 4.11], [1.01, 3.57, 11.66], [3.14, 10.15, 9.45], [7.15, 2.75, 1.79], [4.68, 1.91, 4.93], [7.21, 12.89, 0.94], [9.89, 8.04, 9.98], [10.23, 12.0, 13.04], [5.73, 4.61, 6.81], [11.76, 4.39, 9.27], [1.38, 3.81, 7.13], [3.8, 7.9, 0.63], [10.66, 2.5, 12.62], [0.8, 9.8, 2.16], [4.43, 10.51, 3.49], [5.02, 1.89, 12.23], [10.92, 10.85, 7.09], [1.56, 7.05, 10.04], [7.82, 6.5, 0.39], [12.46, 7.36, 7.18], [6.17, 1.43, 8.54], [1.14, 9.85, 5.96], [9.68, 5.21, 2.82], [13.18, 10.09, 11.82], [3.56, 11.89, 0.2], [12.71, 0.56, 10.35], [10.48, 1.47, 2.94], [3.62, 7.29, 6.99], [2.82, 0.74, 8.15], [11.67, 6.34, 12.9], [0.37, 0.3, 0.99], [3.86, 4.41, 9.74]]}}, "density": {"method": "The volume that VASP's r²SCAN+rVV10 gave after the learned potential's quench.", "known_error": "It was about 4% under the measured density in 32 chalcogenide glasses and films.", "g_per_cm3": 5.12}, "thermal_conductivity": {"method": "Calculated by the harmonic theory of Allen and Feldman, in r²SCAN+rVV10 without spin, by our plane-wave PAW DFT code. That relaxed the cell's atoms again at its volume, to 0.003 eV/Å, and found its force constants by perturbation theory, at 420 eV and Γ. They were interpolated to 4×4×4 wavevectors, with the long-ranged forces of the Born charges. A mode's diffusivity sums its couplings to the others by the heat flux, and we gave that sum's delta function a Gaussian's standard deviation of 0.55 meV, which is four spacings of the lower half of the modes. The modes have Bose–Einstein statistics, and the structure is frozen at every temperature. Anharmonicity, the long free paths of sound waves, any electrons' heat and a film's interfaces are left out.", "known_error": "It usually reads low, and it failed its check on changes. For about 35 chalcogenide glasses and films at room temperature, it gave a median of about 0.75 of the measured value, and 0.6 to 1.15 for eight in ten. Most bulk selenides read about 0.7, as did Ge₂Sb₂Te₅, the best-measured film, while one laboratory's films and two Te-rich glasses mostly read high. It followed the changes among bulk Ge–Ga–Se glasses, but among like tellurides it did worse than assuming none. Other temperatures are unchecked, and many such glasses soften or crystallise below 600 K.", "cautions": ["Some of these results are doubtful; see the notes after them."], "at_300_k_w_per_m_k": 0.314, "along_x_y_and_z_at_300_k_w_per_m_k": [0.328, 0.296, 0.32], "by_temperature_w_per_m_k": {"100 K": 0.263, "150 K": 0.292, "200 K": 0.304, "250 K": 0.311, "300 K": 0.314, "400 K": 0.318, "500 K": 0.32, "600 K": 0.321}, "notes_on_the_results": {"cautions": ["In this cell, halving or doubling the Gaussian changes the value at 100 K by 11%."]}}, "dielectric_response": {"method": "Perturbation theory in r²SCAN+rVV10 by our DFT code, on one shifted k-point, with the ions' part from the harmonic modes at Γ. One soft mode can dominate that part in a cell.", "known_error": "These weren't checked against measurements, and defect levels in a quenched cell's gap can inflate them. In 99 chalcogenide cells the electronic constant was a median 6% above that of a method in VASP, and the static one 9%. In this cell, the program warned that the k-points may be too few for this response.", "electronic_dielectric_constant": 14.3, "static_dielectric_constant": 19.2, "mean_born_charges_e": {"Ga": 2.33, "Ge": 0.28, "Se": -2.37}}, "run_times": ["r²SCAN+rVV10 relaxation, perturbation theory with a field and Allen–Feldman sums in our DFT code (97 atoms): 1,047 s on 16 vCPUs (AMD EPYC)."]}